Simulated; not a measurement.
{"formula": "K2S5", "space_group": "P2_12_12_1", "property": "spin–orbit splittings at the band edges", "method": {"name": "r²SCAN with spin–orbit coupling", "program": "dft", "known_error": "In our tests on 11 semiconductors with no atom heavier than tellurium, r²SCAN's split-off energies were typically 5% under the measured ones (in Carrier and Wei, arXiv:cond-mat/0403409), while its gaps are usually too narrow, and its spin splittings have had only one test against measurement (Sakano et al., arXiv:1205.3005)."}, "notes": ["The bands, and so the gap, were made self-consistent with spin–orbit coupling, with no atom moved.", "Coordinates of k are in the reciprocal axes of the conventional cell.", "The remaining notes are on the crystal's structure and ground state.", "The gap in r²SCAN+rVV10 is typically 20 to 30% too narrow, by our tests."], "caution": "The crystal's structure or ground state is in some doubt; see the notes after the results.", "values": {"r²SCAN_gap_without_the_coupling_eV": 1.94, "r²SCAN_gap_with_the_coupling_eV": 1.94, "valence_top_at": "zone-boundary point k = (0, 0.5, 0)", "conduction_bottom_at": "near k = (0, 0.21, 0)", "valence_spin_splitting_meV": 0, "valence_spin_splitting_coefficient_α_eV_Å": "under 0.05", "conduction_spin_splitting_meV": 3}, "structure": {"cell": {"a": 6.388, "b": 6.597, "c": 16.879}, "sites": [["K", "4a", 0.0832, 0.2466, 0.1611], ["K", "4a", 0.1148, 0.4155, 0.512], ["S", "4a", 0.0548, 0.7497, 0.159], ["S", "4a", 0.055, 0.6137, 0.801], ["S", "4a", 0.0744, 0.363, 0.8754], ["S", "4a", 0.087, 0.9175, 0.5216], ["S", "4a", 0.2462, 0.838, 0.8488]], "relaxed_in": "r²SCAN+rVV10", "starting_structure": "a calculated one from the Materials Project"}, "ground_state": {"method": "r²SCAN+rVV10", "program": "dft", "energy_above_hull_meV_per_atom": 0, "magnetic_order": "none"}, "notes_on_the_results": {"notes": ["Without the coupling, neither edge is a threefold level that lies clear of the other bands, so no split-off energy is given.", "Spins at the valence edge: the band's two branches lie within 1 meV of each other. Near the zone-boundary point k = (0, 0.5, 0) they have no splitting that is linear in k, or one with a coefficient under 0.05 eV Å. The fit gives about 0.015, which is too small to be resolved here.", "Spins at the conduction edge: the band's two branches lie 3.1 meV apart. The edge lies 0.198 Å⁻¹ from Γ, where time reversal makes them meet, and 50 meV lower than the band there. That is more than the splitting, so the edge has been moved by something else, and no linear coefficient describes it.", "The remaining notes are on the crystal's structure and ground state.", "Only estimates put some other structures of this formula higher, so one may still be lower. They rest partly on a stored DFT result in the DFT code's r²SCAN, shifted by a fit to the scale of the DFT code's r²SCAN+rVV10, and partly on a structure that a learned potential relaxed, and DFT didn't."]}, "run_times": {"this_property": ["r²SCAN single point (28 atoms, 18 k-points): 27 s on 4 vCPUs (AMD EPYC).", "r²SCAN single point (28 atoms, 60 k-points): 17 s on 16 vCPUs (AMD EPYC).", "r²SCAN single point with band energies, 2 runs (28 atoms, 18 k-points): 14 s (bands at 12 k-points) and 34 s (bands at 38 k-points) on 16 vCPUs (AMD EPYC).", "r²SCAN+SOC single point with band energies (28 atoms, 18 k-points, with a search for the band edges over many further k-points): 2.4 min on 16 vCPUs (AMD EPYC).", "Together these used 58 vCPU-minutes."]}}